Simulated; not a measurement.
{"formula": "BaCoNbO5", "space_group": "C2/c", "property": "relaxed structure and formation energy", "method": {"name": "r²SCAN+U (U = 2.3 eV on Co)", "program": "dft", "known_error": "On oxides and halides with a U in our tests, it missed measured formation enthalpies by 0.03 eV per atom and volumes by 1% on average. Its competing phases and elements may have used one too. Put on one zero, their energies agreed within 0.13 meV per atom in nine of ten, but about one magnetic run in fifty ended in another state."}, "notes": ["A learned potential took the relaxation's first steps, and DFT finished it. No distortion of lower symmetry was looked for, except any that an order of spins or orbitals brings, so the crystal may be unstable against one.", "The hull is built from a list of measured and predicted phases of these elements, in the same method. Most of those were relaxed by a learned potential and then loosely by DFT, which in a few left the potential's cell as it was.", "The energies of the metals with a U, and of O₂, F₂ and Cl₂, each have a shift that is fitted to measured formation enthalpies.", "A label such as O1 counts that element's sites, in the structure's order.", "The formation energy is relative to bcc Ba, Co's fitted energy, bcc Nb and O₂'s fitted energy.", "Our list of phases has no other structure of this formula, so none was compared.", "Its gap is called direct or indirect in the zone of the magnetic cell, which is twice as large as the crystal's primitive cell and folds its bands.", "In our tests on oxides, the gap in r²SCAN with a U missed measured ones by 0.5 eV on average, and was about as often too wide as too narrow.", "r²SCAN+U can choose the wrong magnetic order, or give one to a crystal that really has none."], "caution": "Some of these results are doubtful; see the notes after them.", "structure": {"cell": {"a": 6.88, "b": 9.598, "c": 7.525, "beta": 111.66}, "sites": [["Ba", "4e", 0, 0.3306, 0.25], ["Co", "4e", 0, 0.6842, 0.25], ["Nb", "4a", 0, 0, 0], ["O", "4e", 0, 0.0559, 0.25], ["O", "8f", 0.0824, 0.1935, 0.5966], ["O", "8f", 0.1987, 0.4377, 0.9127]], "relaxed_in": "r²SCAN+U (U = 2.3 eV on Co)", "before_relaxation": {"source": "a calculated one from the Alexandria database", "space_group": "C2/c", "cell": {"a": 7.012, "b": 9.684, "c": 7.655, "beta": 112.31}, "sites": [["Ba", "4e", 0, 0.3299, 0.25], ["Co", "4e", 0, 0.6841, 0.25], ["Nb", "4a", 0, 0, 0], ["O", "4e", 0, 0.055, 0.25], ["O", "8f", 0.0813, 0.1953, 0.5969], ["O", "8f", 0.1986, 0.4378, 0.9093]]}}, "values": {"formation_energy_eV_per_atom": -2.54, "energy_above_hull_meV_per_atom": 96, "band_gap_eV": 1.39, "gap_is_direct": false, "least_direct_gap_eV": 1.47, "density_g_per_cm3": 5.31, "volume_Å3_per_atom": 14.43, "magnetic_order": "antiferromagnetic", "kind_of_order_is_decided_in_this_method": true, "net_moment_μB_per_formula_unit": 0.0, "dimensions_of_bonding": 3, "is_polar": false, "nearest_neighbours_Å": {"Co–O": 1.87, "Nb–O": 1.96, "Ba–O": 2.64}, "neighbours": {"Ba": "9 O (7 at 2.64 to 2.79 and 2 at 3.45 Å) and 1 Co at 3.39 Å [2 more O at 3.78 Å]", "Co": "4 O at 1.87 Å [CoO₄ tetrahedron, angles 102 to 119°]", "Nb": "6 O (2 at 1.96, 2 at 2.00 and 2 at 2.02 Å) [NbO₆ octahedron]", "O1": "2 Nb at 1.96 Å (148° apart) and 1 Ba at 2.64 Å", "O2": "1 Co at 1.87 Å, 1 Nb at 2.00 Å (Co–O–Nb 134°) and 2 Ba at 2.68 and 2.79 Å", "O3": "1 Co at 1.87 Å, 1 Nb at 2.02 Å (Co–O–Nb 144°) and 2 Ba at 2.66 and 3.45 Å"}, "shortest_distances_of_other_pairs_Å": {"Co–Nb": 3.57, "Ba–Nb": 3.64, "Nb–Nb": 3.76}, "lowest_mixture_of_other_formulas": [{"formula": "Ba5Nb4O15", "space_group": "P-3m1", "share_of_atoms": 0.5, "formation_energy_eV_per_atom": -3.303, "structure_is_from": "the Materials Project"}, {"formula": "Co3O4", "space_group": "Fd-3m", "share_of_atoms": 0.292, "formation_energy_eV_per_atom": -1.309, "structure_is_from": "the Materials Project"}, {"formula": "BaNb2O6", "space_group": "P2_1/c", "share_of_atoms": 0.188, "formation_energy_eV_per_atom": -3.22, "structure_is_from": "the Materials Project"}, {"formula": "O2", "share_of_atoms": 0.021}], "energy_above_that_mixture_meV_per_atom": 96}, "notes_on_the_results": {"notes": ["Through its 9 O, Ba shares edges with 4 Ba, 3 Co and 4 Nb, and corners with 2 Co and 2 Nb. Through its 4 O, Co shares edges with 3 Ba, and corners with 2 Ba and 4 Nb. Through its 6 O, Nb shares edges with 4 Ba, and corners with 2 Ba, 4 Co and 2 Nb (Nb–O–Nb 148°).", "Occupations of the d shells' natural orbitals, out of 1 for each spin, with U = 2.3 eV on Co: Co, majority 1.00 × 2, 0.99 × 3 and minority 0.99, 0.32, 0.27, 0.24, 0.17.", "The electrons with a U may settle in several states, and this is the lowest that a search found in this cell."]}, "run_times": {"relaxation_and_ground_state": ["The learned potential PET-OMat, first guess at the structure, which DFT may not use (16 atoms): 11 s on 4 vCPUs (AMD EPYC).", "r²SCAN+U single point, 10 runs (spin-polarised): from 19 s (16 atoms, 45 k-points) to 50 s (32 atoms, 12 k-points, light settings) on 4 vCPUs (AMD EPYC), summing to 4.5 min.", "r²SCAN+U single point, 10 runs (spin-polarised): from 16 s (32 atoms, 24 k-points, light settings) to 54 s (32 atoms, 90 k-points) on 16 vCPUs (AMD EPYC), summing to 4.1 min.", "r²SCAN+U search for the lowest filling of the orbitals, 2 runs (spin-polarised, light settings): 37 s (32 atoms, 6 k-points) and 4.5 min (16 atoms, 18 k-points) on 4 vCPUs (AMD EPYC).", "r²SCAN+U relaxation (16 atoms, 45 k-points, spin-polarised, 7 steps): 21 s on 16 vCPUs (AMD EPYC).", "r²SCAN+U single point (16 atoms, 45 k-points, light settings): 12 s on 4 vCPUs (AMD EPYC).", "r²SCAN+U single point with band energies, 3 runs (32 atoms, 90 k-points, spin-polarised): from 58 s (bands at 34 k-points) to 64 s (bands at 48 k-points) on 16 vCPUs, summing to 3.0 min.", "Together these used 2.7 vCPU-hours."]}}